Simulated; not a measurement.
{"formula": "Y3Ag2Sn", "space_group": "Cmmm", "property": "plasma frequency and Fermi velocity", "method": {"name": "r²SCAN", "program": "The DFT code and BoltzTraP2 26.3.1", "known_error": "In our tests on 28 metals, its plasma frequencies missed the measured ones by 13% in the median and were mostly too high, most of all in the magnets Fe and FeSn, at 1.7 and 2.6 times the measured."}, "notes": ["BoltzTraP2 interpolated the bands from 602 irreducible k-points. The sums over the Fermi surface are at 300 K, without spin–orbit coupling. The plasma frequency is Drude's, unscreened. All electrons are taken to have one mean free path λ, which isn't calculated. Correlations that make electrons heavier are left out."], "structure": {"cell": {"a": 5.11, "b": 15.55, "c": 3.761}, "sites": [["Y", "2a", 0, 0, 0], ["Y", "4i", 0, 0.33, 0], ["Ag", "4j", 0, 0.1722, 0.5], ["Sn", "2c", 0.5, 0, 0.5]], "relaxed_in": "r²SCAN", "starting_structure": "a calculated one from the Alexandria database"}, "values": {"plasma_frequency_eV": 3.57, "rms_fermi_velocity_1e5_m_per_s": 3.88, "resistivity_times_mean_free_path_1e-16_ohm_m2": 16.0, "lowest_plasma_frequency_eV": 3.46, "highest_plasma_frequency_eV": 3.64, "resistivity_times_mean_free_path_along_best_axis_1e-16_ohm_m2": 15.3, "resistivity_times_mean_free_path_along_worst_axis_1e-16_ohm_m2": 16.8}, "ground_state": {"method": "r²SCAN", "program": "dft", "energy_above_hull_meV_per_atom": 91, "magnetic_order": "none"}, "notes_on_the_results": {"notes": ["The plasma frequency is 3.64 eV along c, 3.60 along a and 3.46 along b, with a root mean square of 3.57. On their own k-mesh, these sums have 0.80 states per eV and atom at the Fermi level.", "The resistivity times λ is 15.3 × 10⁻¹⁶ Ω m² along a, 15.9 along c and 16.8 along b, with a harmonic mean of 16.0."]}, "run_times": {"this_property": ["r²SCAN single point with band energies (6 atoms, 288 k-points, bands at 98 k-points): 20 s on 4 vCPUs (AMD EPYC).", "r²SCAN single point with band energies, 4 runs (6 atoms, 288 k-points): from 6 s (bands at 224 k-points) to 10 s (bands at 320 k-points) on 16 vCPUs (AMD EPYC), summing to 31 s.", "BoltzTraP2, band interpolation and Boltzmann transport, 3 runs (6 atoms, 5 bands): from 4 s (98 irreducible k-points) to 5 s (602 irreducible k-points) on 4 vCPUs (AMD EPYC), summing to 14 s.", "Together these used 11 vCPU-minutes."]}}